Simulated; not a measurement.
{"reaction": "[WO₄]²⁻ + C₂H₄O₂ + H₂O ⇌ [WO₂(C₂H₃O₂)(OH)₃]²⁻", "what": "Exchange of hydroxide, oxide or water for C₂H₄O₂, to give W(VI) with 1 × acetate, at a net charge of −2", "ligand": {"name": "acetate", "as_a_neutral_molecule": "C₂H₄O₂", "SMILES_without_its_movable_protons,_and_with_its_donors_numbered": "[O-:1]C(C)=[O:2]"}, "about": "An equilibrium in water at 25 °C and infinite dilution, of the sort that decides what wet etches, cleans and polishes dissolve and keep in solution. A complex here has one central atom, and is given in its lowest form found, with whatever number of bound waters that has. Ions and ligands are crossed to fill series, so many of these species would really precipitate, polymerise or react further, or form too slowly to be seen, and none of that is considered.", "series": ["Exchange of hydroxide, oxide or water for C₂H₄O₂, to give M(VI) with 1 × acetate, at a net charge of −2", "Exchange of hydroxide, oxide or water for L, with a charge of 0, to give W(VI) with 1 × L, at a net charge of −2", "Exchange of hydroxide, oxide or water for C₂H₄O₂, to give W(VI) with n × acetate, at a net charge of −2", "Exchange of hydroxide, oxide or water for C₂H₄O₂, to give W(VI) with 1 × acetate, at a net charge of q"], "method": {"solvent": "There are two models of the water, both inside a continuum. The fuller one gives each solute 12 explicit outer waters, beyond any that are bound to its centre. The other has no outer waters. The continuum has no hydrogen bonds, and hydrates small or highly charged ions too weakly, so without outer waters a reaction that neutralises charge is often too favourable by many powers of ten.", "structures": "The learned potential OrbMol-v2, with a cheap continuum and corrections from DFT, searched the number of bound waters, the donors, the protons' places, the shape and the conformation. The lowest forms were then relaxed in B3LYP-D4 by PySCF, in C-PCM water with SMD's radii, with def2-SVP on H to F, def2-TZVP on heavier atoms (less the main groups' f functions), and diffuse functions on N, chalcogens and halogens. They were ranked by their free energy in ωB97M-V, the main method, less 8 kJ/mol for each bound water, which is our estimate of its gain from outer waters. The lowest was given outer waters, as were any close second and any likely form with one or two more bound waters, which may last only among outer ones. The lowest of those was then taken, by that method and the potential's vibrations, or by DFT's own where those were in doubt. It's used in every method. The model with no outer waters uses the form from which that cluster was begun, which needn't be its own lowest. Except under its clusters, a species is described below as it is with no outer waters.", "outer_waters": "The learned potential searched about 250 arrangements of the outer waters on that form, and B3LYP-D4 relaxed the whole of the likeliest cluster in which the solute keeps its protons and ligands. Its vibrations are from one-sided differences of DFT's forces, less the potential's estimate of their anharmonic error. A solute X has the chemical potential of X(H₂O)₁₂, less that of (H₂O)₁₂ at a twelfth of the liquid's concentration. One minimum so stands for the liquid's many arrangements. Bound waters may come off as it relaxes, which leaves more than 12 outer ones, and those further ones are subtracted at water's own chemical potential. The solute's conformation isn't searched again among the waters, so it may keep an inner hydrogen bond that they would really open. A free ligand, or an ion with only water's ligands, usually has the mean of two or three independent searches. Any CCSD(T) value with outer waters is ωB97M-V's, plus what CCSD(T) changes in the reaction without them, in which each proton is for this counted as H₃O⁺ less H₂O. There is none if a species has another form among the waters.", "free_energies": "All methods share the terms for nuclear motion: a rigid rotor with B3LYP-D4's unscaled harmonic vibrations, from differences of its forces, with Grimme's free-rotor entropy for modes under about 100 cm⁻¹. Small imaginary wavenumbers, which waters' nearly free turns often give, count as real. The terms include the spin's multiplicity and the symmetry number, which for a complex and its clusters is that of its donors on the nearest ideal polyhedron, halved if it's chiral and its ligand isn't. A linear complex has the whole molecule's, if that is larger. Other forms, conformers and orbital degeneracy aren't counted. Solutes are at 1 mol/L, and water is the pure liquid.", "stand_ins": "So it searched again, with a closed-shell element standing in for the centre, for the forms and outer waters of [WO₄]²⁻, and for the forms and outer waters of [WO₂(C₂H₃O₂)(OH)₃]²⁻. DFT relaxed both results with the real element, and the second was taken if it was clearly lower or a new form.", "energies": "Final energies are single points by PySCF, in the def2-TZVPD basis with density fitting, in SMD's continuum of water at 25 °C, with SMD18's radii for Br and I and at least 2 Å for each metal. Elements past Kr have def2's scalar-relativistic core potentials, and there is no other relativity, no spin–orbit coupling and no counterpoise correction. The second continuum is C-PCM, with 1.2 times the van der Waals radii (1.32 Å for H, and at least 2.4 Å for metals) and no surface tensions. The values in a vacuum are on the same structures. There most ions with two or more negative charges don't bind their last electrons, which only the basis holds in. CCSD(T) is a composite estimate of its basis limit in a vacuum, with ωB97M-V's solvation energy added: Hartree–Fock in quadruple zeta, MP2's correlation extrapolated from triple and quadruple zeta (both by PySCF), and Psi4's DLPNO-CCSD(T) less its local MP2 in triple zeta, with its normal cut-offs, but for a tight one on pairs and looser ones on triples. The bases are jun-cc-pV(n+d)Z for H, B to F and Al to Cl, cc-pwCVnZ for the d block, and aug-cc-pwCVnZ less its highest diffuse shell for the heavier p block, with core potentials from Cu on. The d block's outer cores and the heavier p block's d shells are correlated, and other cores are frozen. On 14 small reactions of ours, the local approximation was 0.014 eV (0.6% of their mean size) from canonical CCSD(T) on average, and at most 0.04 eV (3%), and bound every complex a little too weakly. The local approximation can err more for a metal's oxo ions than for other species. On seven such reactions it was within 0.04 eV of canonical CCSD(T) for four, and off by 1.0, 2.2 and 2.3 powers of ten for the rest, the last being for HMnO₄'s pKa with no outer waters, which it puts at −2.0 against the canonical −4.3 (about 50% off).", "water": "With outer waters, a water molecule's chemical potential is the step from (H₂O)₁₂ to (H₂O)₁₃, by the means of about 16 searches of each. Without them, it's that of one molecule in the continuum, at 55.34 mol/L.", "properties": "Charges, spins and Wiberg's bond orders are of ωB97M-V's orbitals in SMD, in intrinsic atomic orbitals that are built on the free atoms' Hartree–Fock orbitals. The frontier levels are that calculation's too, where the lowest empty one is often a diffuse state, and the dipole is about the centre of mass.", "tests": "Of 464 species that were searched again with twice the starts, 13 came out over 14 kJ/mol lower with outer waters, which is 2.5 powers of ten in a constant, and 13 as much higher. The largest fall was 25 kJ/mol. Of 925 searches of outer waters on ions that had several, 1 ended over 25 kJ/mol above their middle one, or the lower of two. Such a stray is left out, but wouldn't be noticed in a complex with a ligand, which nearly always has only one. In 189 reactions with no outer waters, ωB97M-V/def2-QZVPPD was 2.9 kJ/mol from the main method on average (4.2% of their free energies' mean size). In 189 reactions with no outer waters, ωB97M-V by Psi4 was 0.9 kJ/mol from the main method on average (1.3% of their free energies' mean size).", "runs": "The runs below include those on rival forms, whose warnings needn't apply to the forms that are used."}, "results": [{"model": "with 12 outer waters", "equation": "[WO₄]²⁻ + C₂H₄O₂ + H₂O ⇌ [WO₂(C₂H₃O₂)(OH)₃]²⁻", "known_error": "We found too few measured constants of this sort to check it. As a rough guide, this is the check of our binding constants. Against 553 binding constants that were measured, or follow from measured constants, ωB97M-V's values with 12 outer waters were 2.5 powers of ten off on average (50% of their mean size), with a mean error of +1.8.", "scatter": "Independent searches of one solute's outer waters scatter by about 6 kJ/mol, which here is a standard deviation of about 1.3 in the value.", "log₁₀ K of exchange": {"ωB97M-V": -1.4, "PBE0-D3(BJ)": -6.1, "r²SCAN-D4": -3.1, "CCSD(T)": -3.3}, "agreement": "The 4 methods agree in sign, and span 4.7, or 336% of ωB97M-V's value. They share the structures and the model of the water, whose errors aren't in that spread."}, {"model": "with no outer waters", "equation": "[WO₄]²⁻ + C₂H₄O₂ + H₂O ⇌ [WO₂(C₂H₃O₂)(OH)₃]²⁻", "known_error": "We found too few measured constants of this sort to check it. As a rough guide, this is the check of our binding constants. Against 553 binding constants that were measured, or follow from measured constants, ωB97M-V's values with no outer waters were 9.3 powers of ten off on average (185% of their mean size), with a mean error of +9.3.", "log₁₀ K of exchange": {"ωB97M-V": -2.6, "PBE0-D3(BJ)": -4.1, "r²SCAN-D4": -1.5, "LC-ωPBE-D3(BJ)": -3.1, "CCSD(T)": -4.5}, "agreement": "The 5 methods agree in sign, and span 3.0, or 115% of ωB97M-V's value. They share the structures and the model of the water, whose errors aren't in that spread.", "in_another_continuum": {"ωB97M-V in C-PCM": 0.5}}], "free_energy's_parts_kJ_per_mol": {"ωB97M-V energy in a vacuum": -176.9, "ωB97M-V SMD solvation": 123.5, "B3LYP-D4 nuclear motion, with spin and symmetry": 68.2, "total with no outer waters": 14.7, "ωB97M-V change to the model with outer waters": -6.9, "total with 12 outer waters": 7.9}, "species": [{"species": "[WO₄]²⁻", "spin": "singlet", "coordination_number": 4, "shape": "tetrahedral", "bonds_to_the_centre": [{"donor": "O", "B3LYP-D4_lengths_Å": [1.795, 1.795, 1.795, 1.795], "ωB97M-V_bond_orders": [1.31, 1.31, 1.31, 1.31]}], "ωB97M-V_charges_e": {"W": 1.99, "O, on average": -1.0}, "ωB97M-V_levels_eV": {"highest filled": -9.658, "lowest empty": 1.085}, "ωB97M-V_dipole_D": 0.0, "ωB97M-V_SMD_solvation_energy_kJ_per_mol": -933.3, "CCSD_T1_diagnostic": 0.0237, "B3LYP-D4_zero_point_energy_kJ_per_mol": 28.0, "B3LYP-D4_symmetric_stretch_of_the_bonds_to_the_centre_cm⁻¹": 911, "symmetry_number": 12, "searched": {"relaxations by the learned potential": 528, "constitutions ranked by DFT": 23, "forms that DFT began to relax": 11}, "its_clusters_with_outer_waters": [{"hydrogen_bonds_given_to_the_outer_waters": 0, "hydrogen_bonds_taken_from_them": 8, "ωB97M-V_charge_on_them_e": -0.57, "B3LYP-D4_bonds_to_the_centre_Å": {"O": [1.791, 1.792, 1.795, 1.796]}, "ωB97M-V_chemical_potential_less_that_with_no_outer_waters_kJ_per_mol": -34.4}, {"hydrogen_bonds_given_to_the_outer_waters": 0, "hydrogen_bonds_taken_from_them": 8, "ωB97M-V_charge_on_them_e": -0.56, "B3LYP-D4_bonds_to_the_centre_Å": {"O": [1.782, 1.79, 1.794, 1.812]}, "ωB97M-V_chemical_potential_less_that_with_no_outer_waters_kJ_per_mol": -26.1}, {"hydrogen_bonds_given_to_the_outer_waters": 0, "hydrogen_bonds_taken_from_them": 9, "ωB97M-V_charge_on_them_e": -0.61, "B3LYP-D4_bonds_to_the_centre_Å": {"O": [1.78, 1.789, 1.802, 1.805]}, "ωB97M-V_chemical_potential_less_that_with_no_outer_waters_kJ_per_mol": -30.8}]}, {"species": "C₂H₄O₂", "spin": "singlet", "the_ligands'_movable_protons_are_on": {"carboxyl O": 1}, "most_positive_proton": {"on": "O", "ωB97M-V_charge_e": 0.427, "B3LYP-D4_bond_length_Å": 0.976}, "ωB97M-V_most_negative_donor's_charge_e": -0.61, "ωB97M-V_levels_eV": {"highest filled": -10.77, "lowest empty": 0.988}, "ωB97M-V_dipole_D": 2.73, "ωB97M-V_SMD_solvation_energy_kJ_per_mol": -27.4, "CCSD_T1_diagnostic": 0.0145, "B3LYP-D4_zero_point_energy_kJ_per_mol": 159.4, "symmetry_number": 1, "searched": {"relaxations by the learned potential": 132, "constitutions ranked by DFT": 1, "forms that DFT began to relax": 3}, "its_clusters_with_outer_waters": [{"hydrogen_bonds_given_to_the_outer_waters": 1, "hydrogen_bonds_taken_from_them": 2, "ωB97M-V_charge_on_them_e": 0.03, "ωB97M-V_chemical_potential_less_that_with_no_outer_waters_kJ_per_mol": 9.3}, {"hydrogen_bonds_given_to_the_outer_waters": 1, "hydrogen_bonds_taken_from_them": 3, "ωB97M-V_charge_on_them_e": -0.03, "ωB97M-V_chemical_potential_less_that_with_no_outer_waters_kJ_per_mol": 13.1}, {"hydrogen_bonds_given_to_the_outer_waters": 1, "hydrogen_bonds_taken_from_them": 2, "ωB97M-V_charge_on_them_e": 0.03, "ωB97M-V_chemical_potential_less_that_with_no_outer_waters_kJ_per_mol": 9.5}]}, {"species": "[WO₂(C₂H₃O₂)(OH)₃]²⁻", "spin": "singlet", "coordination_number": 6, "shape": "distorted octahedral", "opposite_each_other": ["O and OH", "O and carboxyl O of C₂H₃O₂", "OH and OH"], "bonds_to_the_centre": [{"donor": "carboxyl O of C₂H₃O₂", "B3LYP-D4_lengths_Å": [2.335], "ωB97M-V_bond_orders": [0.23]}, {"donor": "O", "B3LYP-D4_lengths_Å": [1.751, 1.772], "ωB97M-V_bond_orders": [1.58, 1.49]}, {"donor": "OH", "B3LYP-D4_lengths_Å": [1.958, 2.013, 2.059], "ωB97M-V_bond_orders": [0.74, 0.63, 0.53]}], "ωB97M-V_charges_e": {"W": 2.05, "C₂H₃O₂": -0.73, "OH, on average": -0.56, "O, on average": -0.82}, "most_positive_proton": {"on": "O", "ωB97M-V_charge_e": 0.381, "B3LYP-D4_bond_length_Å": 0.968}, "ωB97M-V_levels_eV": {"highest filled": -9.807, "lowest empty": 1.018}, "ωB97M-V_dipole_D": 7.16, "ωB97M-V_SMD_solvation_energy_kJ_per_mol": -868.0, "CCSD_T1_diagnostic": 0.0211, "B3LYP-D4_zero_point_energy_kJ_per_mol": 251.1, "symmetry_number": 1, "searched": {"relaxations by the learned potential": 1056, "constitutions ranked by DFT": 67, "forms that DFT began to relax": 27}, "other_forms": [{"form": "[WO₃(C₂H₃O₂)(OH)]²⁻", "spin": "singlet", "shape": "trigonal bipyramidal", "donors": {"carboxyl O of C₂H₃O₂": 1, "O": 3, "OH": 1}, "free_energy_above_it_with_no_outer_waters_kJ_per_mol": {"ωB97M-V": -16.4, "PBE0-D3(BJ)": -24.1, "r²SCAN-D4": -16.6, "LC-ωPBE-D3(BJ)": -17.7}}], "B3LYP-D4_harmonic_wavenumbers_cm⁻¹": "19 32 58 128 141 166 185 192 205 244 257 267 306 334 339 415 452 492 517 590 613 658 660 740 784 828 908 934 1021 1044 1074 1342 1404 1424 1453 1557 3041 3123 3157 3248 3803 3822", "B3LYP-D4_atoms_Å": "W 0.000 0.000 0.000; O -1.817 -1.233 -0.793; C -2.598 -1.088 -1.792; C -3.707 -2.110 -1.935; O -2.480 -0.172 -2.647; H -3.260 -3.078 -2.216; H -4.431 -1.814 -2.705; H -4.218 -2.253 -0.971; O 0.915 -1.570 -0.969; O -0.121 -1.377 1.463; O 1.505 0.794 0.414; O -1.238 0.916 0.877; O -0.199 0.872 -1.742; H 0.322 -2.283 -1.244; H 0.419 -2.154 1.256; H -1.036 0.606 -2.205", "forms_compared_with_outer_waters": {"about": "Each is from its own search, and as DFT left it. Their free energies are by ωB97M-V and the learned potential's vibrations, and are unsure by about 10 kJ/mol. ", "forms": [{"form": "[WO₂(C₂H₃O₂)(OH)₃]²⁻", "spin": "singlet", "shape": "octahedral", "donors": {"carboxyl O of C₂H₃O₂": 1, "OH": 3, "O": 2}, "free_energy_kJ_per_mol": 0}, {"form": "[WO₃(C₂H₃O₂)(OH)]²⁻", "spin": "singlet", "shape": "trigonal bipyramidal", "donors": {"carboxyl O of C₂H₃O₂": 1, "O": 3, "OH": 1}, "free_energy_kJ_per_mol": 6}]}, "its_clusters_with_outer_waters": [{"hydrogen_bonds_given_to_the_outer_waters": 1, "hydrogen_bonds_taken_from_them": 9, "ωB97M-V_charge_on_them_e": -0.58, "B3LYP-D4_bonds_to_the_centre_Å": {"carboxyl O of C₂H₃O₂": [2.323], "O": [1.749, 1.769], "OH": [1.986, 1.99, 2.051]}, "ωB97M-V_chemical_potential_less_that_with_no_outer_waters_kJ_per_mol": -17.6}], "the_first_cluster's_B3LYP-D4_atoms_Å": "W 0.000 0.000 0.000; O -1.429 -1.726 -0.609; C -2.189 -1.835 -1.635; C -3.213 -2.943 -1.607; O -2.092 -1.080 -2.635; H -2.689 -3.910 -1.675; H -3.918 -2.857 -2.442; H -3.753 -2.929 -0.649; O 1.210 -1.655 -0.046; O -0.465 -0.634 1.828; O 1.295 1.116 0.368; O -1.465 0.991 -0.005; O 0.249 0.069 -1.970; H 0.774 -2.463 -0.352; H 0.056 -1.370 2.222; H -0.561 -0.266 -2.430; O -2.908 -1.752 2.416; H -2.045 -1.301 2.240; H -2.746 -2.654 2.091; O 0.952 2.559 -2.907; H 1.806 2.401 -3.335; H 0.686 1.671 -2.566; O -3.750 -1.153 -4.807; H -3.710 -2.050 -5.170; H -3.162 -1.179 -4.012; O 3.064 -2.576 1.567; H 3.350 -3.419 1.184; H 2.398 -2.203 0.910; O 3.915 0.888 -0.585; H 3.018 1.008 -0.204; H 4.377 0.297 0.054; O 5.131 -0.791 1.277; H 5.881 -1.272 0.895; H 4.427 -1.475 1.406; O -1.248 1.360 3.608; H -2.173 1.561 3.346; H -0.959 0.656 2.983; O -3.905 1.951 2.825; H -4.012 1.325 2.064; H -4.540 1.646 3.490; O 0.620 -2.942 2.976; H 0.043 -3.402 2.325; H 1.516 -2.949 2.580; O -3.972 0.187 0.718; H -3.735 -0.608 1.248; H -3.099 0.483 0.360; O -1.278 -3.837 1.141; H -1.329 -3.113 0.469; H -1.284 -4.662 0.634; O 2.859 -0.443 -2.829; H 1.910 -0.341 -2.593; H 3.322 -0.020 -2.072"}], "run_times": ["a search by a learned potential (OrbMol-v2, with a cheap continuum), with single points by B3LYP-D4 in C-PCM water in PySCF, 4 runs (3 to 19 atoms): 18 to 349 s each on 8 vCPUs (AMD EPYC).", "relaxation of the likeliest forms by B3LYP-D4 in C-PCM water, in PySCF, 6 runs (3 to 8 atoms): 17 to 74 s each on 4 vCPUs (AMD EPYC).", "a search by a learned potential (OrbMol-v2, with a cheap continuum), with single points and forces by B3LYP-D4 in C-PCM water in PySCF, 3 runs (14 to 19 atoms): 142 to 623 s each on 8 vCPUs (AMD EPYC).", "a search by a learned potential (OrbMol-v2, with a cheap continuum and a closed-shell stand-in for the centre), with single points by B3LYP-D4 in C-PCM water in PySCF, 2 runs (14 to 19 atoms): 41 to 203 s each on 8 vCPUs (AMD EPYC, Intel Xeon).", "a search by a learned potential (OrbMol-v2, with a cheap continuum and a closed-shell stand-in for the centre), with single points and forces by B3LYP-D4 in C-PCM water in PySCF, 3 runs (14 to 19 atoms): 165 to 744 s each on 8 vCPUs (AMD EPYC).", "vibrations by B3LYP-D4 in C-PCM water, in PySCF, 3 runs (3 to 8 atoms): 5 to 69 s each on 4 vCPUs (AMD EPYC).", "def2-TZVPD single points in PySCF, in four functionals in SMD water, and in ωB97M-V also in C-PCM and a vacuum, 9 runs (3 to 16 atoms): 11 to 755 s each on 4 vCPUs (AMD EPYC).", "a search for forms with more bound waters by a learned potential (OrbMol-v2, with a cheap continuum), with single points by B3LYP-D4 in C-PCM water in PySCF, 2 runs (11 to 19 atoms): 37 to 63 s each on 8 vCPUs (AMD EPYC).", "a search of outer waters by a learned potential (OrbMol-v2, with a cheap continuum), 8 runs (41 to 52 atoms): 580 to 807 s each on 32 vCPUs (AMD EPYC, Intel Xeon).", "relaxation with outer waters by B3LYP-D4 in C-PCM water, in PySCF, 13 runs (41 to 52 atoms): 288 to 2,271 s each on 16 vCPUs (AMD EPYC, Intel Xeon).", "a search of outer waters by a learned potential (OrbMol-v2, with a cheap continuum), with a closed-shell stand-in for the centre, 5 runs (41 to 52 atoms): 392 to 1,150 s each on 32 vCPUs (AMD EPYC, Intel Xeon).", "vibrations with outer waters by B3LYP-D4 in C-PCM water, in PySCF, 8 runs (41 to 52 atoms): 1,165 to 2,351 s each on 32 vCPUs (AMD EPYC, Intel Xeon).", "def2-TZVPD single points in PySCF, in three functionals in SMD water, 4 runs (41 to 49 atoms): 569 to 1,154 s each on 16 vCPUs (AMD EPYC, Intel Xeon).", "def2-TZVPD single points in PySCF, in three functionals in SMD water, 3 runs (44 atoms): 1,020 to 1,484 s each on 8 vCPUs (AMD EPYC, Intel Xeon).", "relaxation of the likeliest forms by B3LYP-D4 in C-PCM water, in PySCF, 6 runs (13 to 19 atoms): 38 to 458 s each on 8 vCPUs (AMD EPYC).", "vibrations by B3LYP-D4 in C-PCM water, in PySCF, 2 runs (13 to 16 atoms): 180 to 252 s each on 16 vCPUs (AMD EPYC).", "def2-TZVPD single points in PySCF, in three functionals in SMD water (52 atoms): 712 s on 32 vCPUs (AMD EPYC)."]}